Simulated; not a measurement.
{"formula": "NbCoRu", "space_group": "P6_3/mmc", "property": "plasma frequency and Fermi velocity", "method": {"name": "r²SCAN", "program": "The DFT code and BoltzTraP2 26.3.1", "known_error": "In our tests on 28 metals, its plasma frequencies missed the measured ones by 13% in the median and were mostly too high, most of all in the magnets Fe and FeSn, at 1.7 and 2.6 times the measured."}, "notes": ["BoltzTraP2 interpolated the bands from 9152 irreducible k-points. The sums over the Fermi surface are at 300 K, without spin–orbit coupling. The plasma frequency is Drude's, unscreened. All electrons are taken to have one mean free path λ, which isn't calculated. Correlations that make electrons heavier are left out.", "These are the figures of the magnetic order that is given, and can change much with that order.", "The remaining notes are on the crystal's structure and ground state.", "r²SCAN puts the magnetic metals Cr, Fe and Co too low in energy beside many of their compounds, so one that has been made can seem unstable, most of all where that element is among its competing phases.", "r²SCAN can give a metal moments that are too large, or that the real one lacks, and can choose the wrong order."], "structure": {"cell": {"a": 4.227, "c": 5.301}, "sites": [["Nb", "2c", "1/3", "2/3", 0.25], ["Co", "2d", "1/3", "2/3", 0.75], ["Ru", "2a", 0, 0, 0]], "relaxed_in": "r²SCAN", "starting_structure": "a calculated one from the Open Quantum Materials Database"}, "values": {"plasma_frequency_eV": 4.23, "rms_fermi_velocity_1e5_m_per_s": 3.98, "resistivity_times_mean_free_path_1e-16_ohm_m2": 12.3, "lowest_plasma_frequency_eV": 4.0, "highest_plasma_frequency_eV": 4.65, "resistivity_times_mean_free_path_along_best_axis_1e-16_ohm_m2": 11.1, "resistivity_times_mean_free_path_along_worst_axis_1e-16_ohm_m2": 13.0}, "ground_state": {"method": "r²SCAN", "program": "dft", "energy_above_hull_meV_per_atom": 36, "magnetic_order": "antiferromagnetic"}, "notes_on_the_results": {"notes": ["The plasma frequency is 4.00 eV in the ab plane and 4.65 along c, with a root mean square of 4.23. On their own k-mesh, these sums have 0.59 states per eV and atom at the Fermi level.", "The resistivity times λ is 13.0 × 10⁻¹⁶ Ω m² in the ab plane and 11.1 along c, with a harmonic mean of 12.3."]}, "run_times": {"this_property": ["r²SCAN single point with band energies (6 atoms, 1,440 k-points, bands at 80 k-points, spin-polarised): 35 s on 4 vCPUs (AMD EPYC).", "r²SCAN single point with band energies, 24 runs (6 atoms, 1,440 k-points, spin-polarised): from 17 s (bands at 210 k-points) to 42 s (bands at 832 k-points) on 16 vCPUs (AMD EPYC), summing to 12 min.", "BoltzTraP2, band interpolation and Boltzmann transport, 4 runs (6 atoms, 10 bands): from 8 s (80 irreducible k-points) to 22 s (1,248 irreducible k-points) on 4 vCPUs (Intel Xeon), summing to 53 s.", "BoltzTraP2, band interpolation and Boltzmann transport, 2 runs (6 atoms, 10 bands): 86 s (3,312 irreducible k-points) and 11 min (9,152 irreducible k-points) on 32 vCPUs.", "Together these used 9.9 vCPU-hours."]}}